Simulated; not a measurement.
{"film": "amorphous In–Ga–Zn oxide (In:Ga:Zn = 1:1:2)", "defect": "one added H", "series": "Added H atoms in amorphous In–Ga–Zn oxide (In:Ga:Zn = 1:1:2), from site to site", "method": "Plane-wave PAW DFT in our DFT code, at the one k-point (¼, ¼, ¼) and at the film's own fixed lattice. r²SCAN found the structures, with the middle of a smooth cutoff at 330 eV in the searches and then at 540 eV. HSE06, DD-PBE0 and HISS are single points at those structures, at 510 eV. DD-PBE0 has 1/ε∞ = 0.28 of exact exchange, by the film's calculated ε∞, and HISS is a double range-separated hybrid. An even number of electrons was relaxed without spin, and then tested for a lower magnetic state in r²SCAN, but in the hybrids only at saddles with a narrow gap. \"HSE06, relaxed\" is no single point, but has each structure converged again in HSE06. At each charge DFT relaxed starting structures about the site, and for a full shell that stayed there a learned potential proposed more. The lowest form at the site was taken, which needn't be the lowest in the cell. Where hops were searched, it then settled, step by step, into any lower minimum that it reaches with its electrons kept, either over less than 0.2 eV or, if that minimum is no hop away, by a way no higher than its lowest hop. Values are for the settled form unless they say otherwise. H was searched throughout one sphere, of radius 3.5 Å about an O, so its forms lie at different places. At +1 it's a hydroxyl. At −1 it was searched as H⁻ on metal, and separately as a hydroxyl beside two electrons that metals trap within 4.2 Å of the H, and a level takes the lower of those in each method unless it says otherwise. That second search mostly began by drawing two metals together as the O between them made way. It had no learned potential, hops or settling, so how fast its form arises is unknown, and charge 0 wasn't started from it. A hop moves an O or H by over 1.5 Å to another site, or changes what an H is bonded to. It keeps any trapped electrons at every minimum and saddle on its way, and in r²SCAN has a barrier back of at least 0.15 eV. Its barrier is r²SCAN's highest saddle over the start, with no zero-point energy or correction for images. Where it has several, those within 0.1 eV of that one were tested too, and some lower ones, as where its prefactor is large. Its rate adds the waiting time over any of them that lengthens the wait by a quarter or more in some method. An untested one may still be the slowest. A rate is along that one way, and counts no time in any minimum but the start. A hop's end may fall further. A single hop may be undone, so these aren't the activation energies of diffusion. Climbing-image nudged elastic bands (NEBs) ran towards the likeliest neighbouring minima. A saddle was sought at each hump, and any that converged was relaxed down both sides, until saddles, or NEBs with no hump, joined the two ends, or a few rounds had run. The lowest hops found are given, with each sort of end in turn. Rates are from harmonic transition-state theory with quantum modes and no thermal expansion, times Skodje and Truhlar's tunnelling factor for a parabolic barrier. A prefactor is one saddle's rate divided by exp(−barrier/kT), so it includes the zero-point energy, which the barrier leaves out. Every method's rate has r²SCAN's prefactor, in which any other mode within 15 cm⁻¹ of zero counts as 15. The modes are the whole cell's, at the lower cutoff. Structures and charges are r²SCAN's. In, Ga and Zn count as bonded to O within 2.65, 2.35 and 2.5 Å, and to H within 2.45, 2.2 and 2.25. A bond to O is broken or made if it passes that by 0.15 Å on both sides. Coordinates are in Å from the O, the vacant site, the H or the middle of two H.", "film's_making": "The film is modelled by 8 cubic, periodic and stoichiometric cells of 162 atoms, with no surface and no hydrogen of their own. A learned potential cooled each from a melt, at 30 K/ps from 1,900 to 700 K, at no pressure. Most compositions were cooled more slowly, but those like this one then tend to crystallise. r²SCAN relaxed the cells to zero pressure, though a cube keeps a shear stress of about 1 GPa, and aged them: it put a vacancy (neutral, and +2) or a proton at each O, or a hydride beside each metal atom, relaxed, undid that and relaxed again, and kept any form that was over 0.04 eV lower with no O–O or metal–metal bond. A wider search can still find lower ones. A sputtered or ALD film isn't made so, and its structure may differ.", "known_errors": "At 34 sites r²SCAN's search was repeated with twice the effort and another seed. Of their 50 lowest barriers, 37 stayed within 0.05 eV. The rest moved by a median of 24%, and three several-fold, mostly as the defect began in another form. At the full cutoff and with opposite finite differences, 12 hops' r²SCAN prefactors moved by 0.08 of a decade (root mean square; 20%), but the harmonic approximation itself wasn't tested. Converged again in cells eight times as large, in r²SCAN at the lower cutoff, 61 barriers moved by 0.10 eV (root mean square; 12% of their mean), and most where the defect rearranges the film widely. Nine more had saddles whose filled level lay over r²SCAN's conduction edge or within 0.3 eV of it, and at least four of those ionised. Even with their electrons kept at the defect, the nine fell by 25% on average (17% in HSE06 at those structures), and two by over 75%. At the same structures, 31 r²SCAN barriers differed in VASP by 0.05 eV (root mean square; 6%). Against the RPA at the same structures, 36 barriers of defects with H were on average 12% lower in r²SCAN, and 7 to 8% in HSE06 and DD-PBE0, while HISS's scattered by 12%. For 24 of bare vacancies, the root mean square difference was 5% in HSE06 and DD-PBE0, 10% in r²SCAN and 14% in HISS. ", "lab_check": "We found no measurement of single hops in a film, or of H⁻'s, so only H⁺'s long-range diffusion was tested. For H⁺ in crystalline In₂O₃, HSE06's diffusivity at 450 °C was 6 times the measured one, within our bar of 30 times, but its activation energy was 44% (0.21 eV) too high, which misses our bar of 25%. In amorphous InGaZnO₄, HSE06's diffusivity (a geometric mean of eight cells) was off from four measured ones by a factor of 12 (from the logarithms' root mean square), within the bar of 30, being about 12 times too low at 100 °C and 19 times too high at 400. Its activation energy was 54% (0.44 eV) over the slope through those four, which misses the bar of 25%, and the other methods' were 46 to 68% over. The search was widened after the first comparison, in which HSE06 had a factor of 14 and 61%. The four are from one study, by way of a later paper's figure, of films rich in H whose ratio we took to be 1:1:1, and don't lie on one line: deuterium's slope up to 200 °C is 0.89 eV, and H's from 300 °C is 1.29. In crystalline ZnO, where we set no bar as measured slopes disagree, HSE06's diffusivity at 300 °C was about 85 times two measured ones, which traps may lower. Models of films' anneals and transistors' drift that were built on like calculations have missed their tests against measurements.", "cell": {"atoms": "In18 Ga18 Zn36 O90", "side_Å": 12.73, "film's_density_g/cm³": 5.67}, "site": "cell 8, site 79, an O that was chosen at random, apart from its cell's others", "charges": [{"charge": "+1", "start": {"hydrogen_is": "a hydroxyl", "hydrogen": [{"nearest_O_Å": 0.979, "next_O_Å": 2.0, "between_those_O_Å": 2.9, "nearest_O's_metals": "Ga at 2.07 Å (5 O), In at 2.12 Å (4 O)", "Bader_charge_e": 0.59}]}, "search": "13 relaxations at neighbouring places, 28 NEBs and 42 saddles", "hops": [{"hop": "the proton moves to another O", "saddles_on_the_way": 1, "H_moves_Å": [2.4], "film's_change": {"furthest_move": "Zn by 0.86 Å", "move_over_0.5_Å": "1 Zn", "bonds_broken": "1 Zn–O", "bonds_made": "1 Zn–O"}, "saddle": {"its_unstable_mode_moves_most": "H", "hydrogen": [{"nearest_O_Å": 1.196, "next_O_Å": 1.31, "between_those_O_Å": 2.49, "nearest_O's_metals": "Zn at 1.94 Å (4 O), Zn at 1.99 Å (4 O), In at 2.32 Å (5 O)", "Bader_charge_e": 0.6}], "atoms_within_3.5_Å_of_the_moving_H_xyz": "H 0.00 0.00 0.00; O 0.55 0.03 -1.06; O -0.78 -0.10 1.04; Zn -1.12 -0.75 -1.66; Zn 2.35 -0.71 -0.66; Zn -1.91 1.58 0.77; In 1.29 1.88 1.25; O 2.43 0.22 1.06; O -0.42 2.74 0.49; In -1.82 -1.94 1.31; O -2.62 -1.64 -0.65; In 1.32 1.70 -2.49; O -2.20 0.71 -2.41", "imaginary_wavenumber_cm⁻¹": 1057}, "end": {"hydrogen_is": "a hydroxyl", "hydrogen": [{"nearest_O_Å": 0.979, "next_O_Å": 2.09, "between_those_O_Å": 3.04, "nearest_O's_metals": "Zn at 1.98 Å (4 O), Zn at 2.06 Å (4 O), In at 2.28 Å (5 O)", "Bader_charge_e": 0.58}]}, "end_over_the_start_eV": {"r²SCAN": 0.32, "HSE06": 0.27, "DD-PBE0": 0.26, "HISS": 0.28, "HSE06, relaxed": 0.27}, "barrier_eV": {"r²SCAN": 0.7, "HSE06": 0.74, "DD-PBE0": 0.76, "HISS": 0.84, "HSE06, relaxed": 0.75}, "barrier's_range_across_methods": {"eV": 0.14, "percent_of_their_mean": 18}, "zero-point_change_eV": -0.14, "rates": {"100 °C": {"prefactor_THz": 1200.0, "log10_of_the_rate_per_second": {"r²SCAN": 5.6, "HSE06": 5.1, "DD-PBE0": 4.8, "HISS": 3.7, "HSE06, relaxed": 5.0}, "range_in_decades": 1.9, "H's_rate_over_D's": 5.5}, "250 °C": {"prefactor_THz": 270.0, "log10_of_the_rate_per_second": {"r²SCAN": 7.7, "HSE06": 7.3, "DD-PBE0": 7.1, "HISS": 6.4, "HSE06, relaxed": 7.2}, "range_in_decades": 1.3, "H's_rate_over_D's": 3.2}, "400 °C": {"prefactor_THz": 130.0, "log10_of_the_rate_per_second": {"r²SCAN": 8.9, "HSE06": 8.6, "DD-PBE0": 8.4, "HISS": 7.8, "HSE06, relaxed": 8.5}, "range_in_decades": 1.0, "H's_rate_over_D's": 2.5}}}, {"hop": "the proton moves to another O", "saddles_on_the_way": 1, "H_moves_Å": [2.73], "film's_change": {"furthest_move": "O by 1.06 Å", "move_over_0.5_Å": "2 O and 1 Zn", "bonds_broken": "1 Ga–O", "bonds_made": "1 Zn–O"}, "saddle": {"its_unstable_mode_moves_most": "H", "hydrogen": [{"nearest_O_Å": 1.036, "next_O_Å": 1.47, "between_those_O_Å": 2.43, "nearest_O's_metals": "Ga at 1.92 Å (4 O), In at 2.09 Å (4 O)", "Bader_charge_e": 0.62}], "atoms_within_3.5_Å_of_the_moving_H_xyz": "H 0.00 0.00 0.00; O -0.32 0.57 -0.80; O -0.06 -0.38 1.42; Ga -0.67 1.92 0.52; In -1.44 -0.98 -1.64; Zn 1.42 -1.67 1.38; O 2.30 -1.23 -0.41; Ga -1.47 -0.06 2.45; O 0.81 2.97 0.25; O -2.49 -1.87 -0.13; O -1.32 1.87 2.32; O -0.05 -2.49 -2.21; O 0.29 -3.17 0.99; Ga 1.79 -2.28 -1.87; O -2.22 2.70 -0.13", "imaginary_wavenumber_cm⁻¹": 161}, "end": {"hydrogen_is": "a hydroxyl", "hydrogen": [{"nearest_O_Å": 1.023, "next_O_Å": 1.52, "between_those_O_Å": 2.53, "nearest_O's_metals": "Ga at 1.82 Å (4 O), Zn at 2.13 Å (5 O), Zn at 2.24 Å (5 O)", "Bader_charge_e": 0.62}]}, "end_over_the_start_eV": {"r²SCAN": 0.4, "HSE06": 0.35, "DD-PBE0": 0.33, "HISS": 0.3, "HSE06, relaxed": 0.36}, "barrier_eV": {"r²SCAN": 0.75, "HSE06": 0.73, "DD-PBE0": 0.72, "HISS": 0.71, "HSE06, relaxed": 0.73}, "barrier's_range_across_methods": {"eV": 0.04, "percent_of_their_mean": 6}, "zero-point_change_eV": -0.01, "rates": {"100 °C": {"prefactor_THz": 1.8, "log10_of_the_rate_per_second": {"r²SCAN": 2.1, "HSE06": 2.4, "DD-PBE0": 2.5, "HISS": 2.6, "HSE06, relaxed": 2.4}, "range_in_decades": 0.6, "H's_rate_over_D's": 1.5}, "250 °C": {"prefactor_THz": 1.5, "log10_of_the_rate_per_second": {"r²SCAN": 4.9, "HSE06": 5.2, "DD-PBE0": 5.2, "HISS": 5.3, "HSE06, relaxed": 5.1}, "range_in_decades": 0.4, "H's_rate_over_D's": 1.4}, "400 °C": {"prefactor_THz": 1.3, "log10_of_the_rate_per_second": {"r²SCAN": 6.5, "HSE06": 6.7, "DD-PBE0": 6.7, "HISS": 6.8, "HSE06, relaxed": 6.6}, "range_in_decades": 0.3, "H's_rate_over_D's": 1.3}}}, {"hop": "the proton moves to another O", "saddles_on_the_way": 2, "at_the_highest": "a rearrangement on the way", "H_moves_Å": [1.65], "film's_change": {"furthest_move": "Ga by 1.04 Å", "move_over_0.5_Å": "1 Ga, 4 O and 2 Zn", "bonds_broken": "1 Ga–O and 3 Zn–O", "bonds_made": "1 Ga–O and 3 Zn–O"}, "saddle": {"its_unstable_mode_moves_most": "Ga", "hydrogen": [{"nearest_O_Å": 0.984, "next_O_Å": 2.1, "between_those_O_Å": 3.08, "nearest_O's_metals": "Ga at 1.95 Å (4 O), Zn at 2.13 Å (4 O)", "Bader_charge_e": 0.59}], "moving_O's_metals": "Ga at 1.86 Å (4 O), Zn at 2.00 Å (4 O), Zn at 2.03 Å (4 O)", "atoms_within_3.5_Å_of_the_moving_O_xyz": "O 0.00 0.00 0.00; Ga -0.90 0.83 -1.41; Zn 0.71 -1.85 0.20; Zn 1.82 0.87 -0.25; Ga 0.14 0.37 2.50; O 1.48 1.38 1.73; O 2.54 -1.02 -0.10; O 0.37 1.87 -2.30; O -2.27 1.91 -0.87; O 0.78 -2.45 -1.72; O -1.61 -0.26 -2.71; O -1.68 0.29 2.67; O -2.98 -1.13 0.31", "imaginary_wavenumber_cm⁻¹": 104}, "end": {"hydrogen_is": "a hydroxyl", "hydrogen": [{"nearest_O_Å": 0.972, "next_O_Å": 2.4, "between_those_O_Å": 2.85, "nearest_O's_metals": "Ga at 1.88 Å (4 O), Zn at 2.05 Å (4 O)", "Bader_charge_e": 0.58}]}, "end_over_the_start_eV": {"r²SCAN": 0.52, "HSE06": 0.52, "DD-PBE0": 0.53, "HISS": 0.58, "HSE06, relaxed": 0.52}, "barrier_eV": {"r²SCAN": 0.88, "HSE06": 0.9, "DD-PBE0": 0.92, "HISS": 1.0, "HSE06, relaxed": 0.9}, "barrier's_range_across_methods": {"eV": 0.12, "percent_of_their_mean": 13}, "zero-point_change_eV": -0.01, "other_saddles_that_slow_it": [{"over_r²SCAN's_highest_eV": {"r²SCAN": -0.05, "HSE06": -0.07, "DD-PBE0": -0.08, "HISS": -0.1}, "imaginary_wavenumber_cm⁻¹": 84, "zero-point_change_eV": 0.0, "prefactor_THz": {"100 °C": 1.0, "250 °C": 0.93, "400 °C": 0.85}}], "rates": {"100 °C": {"prefactor_THz": 1.9, "log10_of_the_rate_per_second": {"r²SCAN": 0.3, "HSE06": 0.0, "DD-PBE0": -0.2, "HISS": -1.2, "HSE06, relaxed": 0.0}, "range_in_decades": 1.5, "H's_rate_over_D's": 1.0}, "250 °C": {"prefactor_THz": 1.9, "log10_of_the_rate_per_second": {"r²SCAN": 3.6, "HSE06": 3.5, "DD-PBE0": 3.3, "HISS": 2.6, "HSE06, relaxed": 3.4}, "range_in_decades": 1.0, "H's_rate_over_D's": 1.0}, "400 °C": {"prefactor_THz": 1.9, "log10_of_the_rate_per_second": {"r²SCAN": 5.4, "HSE06": 5.3, "DD-PBE0": 5.2, "HISS": 4.7, "HSE06, relaxed": 5.3}, "range_in_decades": 0.7, "H's_rate_over_D's": 1.1}}, "notes": ["Its rates, and H's over D's (in r²SCAN), count the other saddle given too, while the barrier and the prefactor beside them are those of r²SCAN's highest alone. A height over it is from single points at both saddles, as the search left them, with spin tested only at a narrow gap. Relaxed HSE06 takes HSE06's."]}]}, {"charge": "−1", "start": {"hydrogen_is": "H on metal", "hydrogen": [{"nearest_O_Å": 2.395, "its_metals": "Ga at 1.64 Å (4 O), In at 2.21 Å (4 O)", "Bader_charge_e": -0.46}]}, "search": "41 relaxations at neighbouring places, 14 NEBs and 14 saddles", "ionising": "It can give electrons to the conduction band, as it becomes a hydroxyl. In r²SCAN the lowest such way found has its top 1.31 eV over the start. That is only an upper bound, and has no rate, since the band lies well over its true edge at this k-point.", "hops": "None with a converged saddle and its electrons trapped all the way was found within about 2.5 eV, which doesn't show that there is none."}], "note_on_the_runs": "A run of rough relaxations has up to four, with the time of all and the steps of the longest.", "run_times": ["rough r²SCAN relaxations of a search, in our DFT code, 16 runs (163 atoms): 98 to 525 s each on 8 vCPUs (AMD EPYC).", "rough r²SCAN bands, with their saddles and descents, in our DFT code, 42 runs (163 atoms): 103 to 1,936 s each on 8 vCPUs (AMD EPYC, Intel Xeon).", "r²SCAN saddle search and single point, in our DFT code, 4 runs (163 atoms): 251 to 388 s each on 8 vCPUs (AMD EPYC, Intel Xeon).", "single points in HSE06, DD-PBE0, HISS, with the search for lower states, in our DFT code, 6 runs (163 atoms): 42 to 74 s each on one H200.", "HSE06 saddle search and single point, in our DFT code, 3 runs (163 atoms): 28 to 33 s each on one H200.", "r²SCAN relaxation and single point, in our DFT code, 3 runs (163 atoms): 238 to 276 s each on 8 vCPUs (AMD EPYC, Intel Xeon).", "HSE06 relaxation and single point, in our DFT code, 3 runs (163 atoms): 25 to 31 s each on one H200.", "the whole cell's rough r²SCAN force constants, by finite differences, in our DFT code, 4 runs (163 atoms): 152 to 193 s each on one H200.", "the whole cell's rough r²SCAN force constants, by finite differences, in our DFT code (163 atoms): 187 s on one H100.", "single points in r²SCAN, HSE06, DD-PBE0, HISS, with the search for lower states, in our DFT code, 2 runs (163 atoms): 39 to 50 s each on one H100."]}